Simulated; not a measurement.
{"formula": "FeN", "space_group": "F-43m", "property": "surface energy and band edges", "of": {"face": "(1 1 0)", "termination": "FeN, with FeN at 1.57 Å beneath it as cut"}, "method": {"name": "r²SCAN on a slab", "program": "dft", "known_error": "Magnets with a gap are untested, and on ten faces of other crystals ionisation energies were on average 0.8 eV too low in r²SCAN and 0.4 eV off in HSE06, and up to 1.7 and 1.1 too low."}, "notes": ["The slab was started in the crystal's magnetic order, and no other was tried at the face.", "The moments are sizes, for each element's outermost atoms, however deep those lie. Each is within a sphere whose radius is about 0.4 of its atom's shortest bond, so a change in that bond at the face changes the value by that alone.", "The cut breaks 14.4 Fe–N (1.92 Å) bonds per nm², for the two new faces together.", "The slab's atoms weren't shaken in DFT, so any distortion that orders the orbitals at the face may have been missed. In our tests with a U on six faces whose ions have a choice of orbitals, shaking lowered two surface energies, by 12 and 23%.", "The slab is bare and stoichiometric. A learned potential (PET-OMat) chose its cut and starting positions, from which r²SCAN relaxed it, with its middle held. A reconstruction may have been missed.", "The remaining notes are on the crystal's structure and ground state.", "r²SCAN can choose the wrong magnetic order, or give one to a crystal that really has none."], "caution": "The crystal's structure or ground state is in some doubt; see the notes after the results.", "structure": {"cell": {"a": 4.441}, "sites": [["Fe", "4a", 0, 0, 0], ["N", "4c", 0.25, 0.25, 0.25]], "relaxed_in": "r²SCAN", "starting_structure": "a measured one from the Crystallography Open Database", "slab": {"atoms": 48, "thickness_A": 18.9, "surface_cell": {"a": 5.43, "b": 5.43, "gamma": 70.8}}}, "values": {"surface_energy_J_per_m2": 1.72, "ionisation_energy_eV": 4.35, "electron_affinity_eV": 4.22, "gap_at_face_eV": 0.13, "tensile_surface_stress_averaged_over_directions_N_per_m": 0.6, "outer_atoms_move_out_from_slab_middle_A": {"Fe": -0.17, "N": -0.04}, "moment_within_spheres_of_topmost_atoms_μB": {"Fe": 2.87}, "their_moment_within_spheres_in_the_crystal_μB": {"Fe": 3.18}}, "ground_state": {"method": "r²SCAN", "program": "dft", "energy_above_hull_meV_per_atom": 0, "magnetic_order": "antiferromagnetic"}, "notes_on_the_results": {"notes": ["A calculation of the band edges in HSE06 failed.", "The remaining notes are on the crystal's structure and ground state.", "Its volume ends 10% larger than in the measured structure from which it began, which is beyond the usual error.", "In its magnetic order, a distortion strains the crystal by up to 0.3%, which is averaged out in the structure that is given.", "Calculated moments can open a gap as narrow as this crystal's in one that is really a metal, as r²SCAN's do in TaSe₂, though a real gap may also be wider."]}, "run_times": {"this_property": ["The learned potential PET-OMat, first guess at the structure, which DFT may not use (8 atoms): 9 s on 4 vCPUs (AMD EPYC).", "The learned potential PET-OMat, screening and relaxations of candidate slabs, 3 runs (at most 96 atoms): from 27 s (1 face) to 75 s (7 faces) on 16 vCPUs (AMD EPYC), summing to 2.4 min.", "r²SCAN single point, 18 runs (spin-polarised): from 14 s (8 atoms, 495 k-points) to 9.0 min (80 atoms, 36 k-points, cell with vacuum) on 16 vCPUs (AMD EPYC), summing to 48 min.", "r²SCAN single point, 3 runs (spin-polarised): from 16 s (8 atoms, 396 k-points) to 34 s (32 atoms, 9 k-points, cell with vacuum) on 4 vCPUs (AMD EPYC), summing to 80 s.", "r²SCAN single point, 2 runs (120 atoms, 36 k-points, spin-polarised, cell with vacuum): 4.9 to 8.7 min each on 32 vCPUs (AMD EPYC).", "r²SCAN relaxation in a fixed cell, 11 runs (spin-polarised, cell with vacuum): from 44 s (32 atoms, 25 k-points, 5 steps) to 9.2 min (120 atoms, 18 k-points, 7 steps) on 16 vCPUs (AMD EPYC), summing to 35 min.", "HSE06 single point with band energies (8 atoms, 75 k-points, bands at 5 k-points, spin-polarised): 25 s on 16 vCPUs (AMD EPYC).", "r²SCAN single point with band energies, 2 runs (8 atoms, bands at 1 k-point, spin-polarised): 5 s (75 k-points) and 7 s (245 k-points) on 4 vCPUs (AMD EPYC).", "r²SCAN single point with band energies (48 atoms, 36 k-points, bands at 38 k-points, spin-polarised, cell with vacuum): 2.4 min on 16 vCPUs (AMD EPYC).", "HSE06 single point, with its SCF unconverged, 4 runs (32 atoms, spin-polarised, cell with vacuum): from 2.7 min (9 k-points) to 11 min (16 k-points) on 16 vCPUs (AMD EPYC), summing to 23 min.", "HSE06 single point, with its SCF unconverged, 4 runs (80 atoms, 8 k-points, spin-polarised, cell with vacuum): 42 to 51 min each on 32 vCPUs (AMD EPYC), summing to 3.1 h.", "Together these used 135 vCPU-hours.", "These runs were for 4 cuts of its faces together."]}}